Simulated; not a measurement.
{"formula": "Sr2RhGe2", "space_group": "C2/m", "property": "relaxed structure and formation energy", "method": {"name": "r²SCAN", "program": "dft", "known_error": "On alloys and other crystals with few anions or none in our tests, it missed measured formation enthalpies by 0.05 eV per atom and volumes by 1.5% on average. Its competing phases and elements may have used any of our builds. Put on one zero, their energies agreed within 0.13 meV per atom in nine of ten, but about one magnetic run in fifty ended in another state."}, "notes": ["The hull is built from a list of measured and predicted phases of these elements, in the same method. Most of those were relaxed by a learned potential and then loosely by DFT, which in a few left the potential's cell as it was.", "In our tests the cohesive energies of 22 transition metals missed by 0.4 eV per atom on average, and a compound carries its elements' errors in proportion.", "The states at the Fermi level are averaged over about 0.1 eV.", "A label such as Sr1 counts that element's sites, in the structure's order.", "The formation energy is relative to fcc Sr (ferromagnetic in r²SCAN, unlike the real metal; the moments lower that metal by about 8 meV per Sr atom), fcc Rh and diamond Ge.", "Our list of phases has no other structure of this formula, so none was compared."], "caution": "Some of these results are doubtful; see the notes after them.", "values": {"formation_energy_eV_per_atom": -0.692, "energy_above_hull_meV_per_atom": 71, "cohesive_energy_eV_per_atom": 4.05, "band_gap_eV": 0.0, "states_at_fermi_level_per_eV_per_atom": 0.4, "unenhanced_sommerfeld_coefficient_mJ_per_K2_per_mol_of_atoms": 0.95, "density_g_per_cm3": 5.66, "volume_Å3_per_atom": 24.83, "magnetic_order": "none", "dimensions_of_bonding": 3, "is_polar": false, "nearest_neighbours_Å": {"Rh–Ge": 2.43, "Sr–Ge": 3.06}, "neighbours": {"Sr1": "7 Ge at 3.17 to 3.53 Å, 4 Rh (1 at 3.28, 2 at 3.31 and 1 at 3.56 Å) and 5 Sr at 3.63 to 4.10 Å", "Sr2": "6 Ge (5 at 3.06 to 3.23 and 1 at 3.69 Å), 2 Rh at 3.55 Å and 7 Sr at 3.74 to 4.10 Å", "Rh": "4 Ge (1 at 2.43, 2 at 2.48 and 1 at 2.67 Å), 2 Rh at 3.26 Å and 6 Sr at 3.28 to 3.56 Å", "Ge1": "3 Rh (1 at 2.43 and 2 at 2.48 Å) and 6 Sr at 3.06 to 3.53 Å", "Ge2": "1 Rh at 2.67 Å, 1 Ge at 2.71 Å (Rh–Ge–Ge 123°) and 7 Sr (4 at 3.17, 2 at 3.23 and 1 at 3.69 Å)"}, "lowest_mixture_of_other_formulas": [{"formula": "SrRh2Ge2", "space_group": "I4/mmm", "share_of_atoms": 0.5, "formation_energy_eV_per_atom": -0.85, "structure_is_from": "the Materials Project"}, {"formula": "Sr2Ge", "space_group": "Pnma", "share_of_atoms": 0.3, "formation_energy_eV_per_atom": -0.649, "structure_is_from": "the Materials Project"}, {"formula": "SrGe", "space_group": "Cmcm", "share_of_atoms": 0.2, "formation_energy_eV_per_atom": -0.721, "structure_is_from": "the Materials Project"}], "energy_above_that_mixture_meV_per_atom": 71}, "structure": {"cell": {"a": 11.887, "b": 4.443, "c": 10.858, "beta": 120.01}, "sites": [["Sr", "4i", 0.0043, 0, 0.1695], ["Sr", "4i", 0.1814, 0, 0.6043], ["Rh", "4i", 0.2796, 0, 0.1223], ["Ge", "4i", 0.3278, 0, 0.9292], ["Ge", "4i", 0.5012, 0, 0.6255]], "relaxed_in": "r²SCAN", "before_relaxation": {"source": "a guess, made by putting other elements into a known structure and scaling its cell", "space_group": "C2/m", "cell": {"a": 10.985, "b": 4.582, "c": 10.943, "beta": 115.81}, "sites": [["Sr", "4i", 0.002, 0, 0.1679], ["Sr", "4i", 0.1815, 0, 0.6151], ["Rh", "4i", 0.2815, 0, 0.1659], ["Ge", "4i", 0.3377, 0, 0.9418], ["Ge", "4i", 0.4724, 0, 0.623]]}}, "notes_on_the_results": {"notes": ["DFT reaches this structure both by itself and after a learned potential has taken the relaxation's first steps. No distortion of lower symmetry was looked for, except any that an order of spins or orbitals brings, so the crystal may be unstable against one.", "The crystal's relaxation moved far from the starting structure.", "No lower state came from starting with parallel or opposed spins."]}, "run_times": {"relaxation_and_ground_state": ["The learned potential PET-MAD, first guess at the structure, which DFT may not use (10 atoms): 10 s on 4 vCPUs (AMD EPYC).", "r²SCAN single point, 5 runs (10 atoms): from 13 s (162 k-points, light settings) to 20 s (50 k-points, spin-polarised) on 4 vCPUs (AMD EPYC), summing to 81 s.", "r²SCAN single point, 8 runs: from 8 s (10 atoms, 144 k-points, spin-polarised, light settings) to 26 s (10 atoms, 432 k-points) on 16 vCPUs (AMD EPYC), summing to 1.9 min.", "r²SCAN relaxation, 3 runs (10 atoms): from 7 s (72 k-points, 2 steps) to 19 s (160 k-points, 6 steps) on 16 vCPUs, summing to 37 s.", "r²SCAN single point with band energies (10 atoms, 200 k-points, bands at 276 k-points): 19 s on 16 vCPUs (AMD EPYC).", "Together these used 52 vCPU-minutes."]}}